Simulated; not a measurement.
{"reaction": "[NbOF₂(OH)(H₂O)₂] + HF ⇌ [NbOF₃(H₂O)₂] + H₂O", "what": "Exchange of hydroxide, oxide or water for HF, to give Nb(V) with 3 × fluoride, at a net charge of 0", "ligand": {"name": "fluoride", "as_a_neutral_molecule": "HF", "SMILES_without_its_movable_protons,_and_with_its_donors_numbered": "[F-:1]"}, "about": "An equilibrium in water at 25 °C and infinite dilution, of the sort that decides what wet etches, cleans and polishes dissolve and keep in solution. A complex here has one central atom, and is given in its lowest form found, with whatever number of bound waters that has. Ions and ligands are crossed to fill series, so many of these species would really precipitate, polymerise or react further, or form too slowly to be seen, and none of that is considered.", "series": ["Exchange of hydroxide, oxide or water for HF, to give M(V) with 3 × fluoride, at a net charge of 0", "Exchange of hydroxide, oxide or water for L, with a charge of 0, to give Nb(V) with 3 × L, at a net charge of 0", "Exchange of hydroxide, oxide or water for HF, to give Nb(V) with n × fluoride, at a net charge of 0", "Exchange of hydroxide, oxide or water for HF, to give Nb(V) with 3 × fluoride, at a net charge of q"], "method": {"solvent": "There are two models of the water, both inside a continuum. The fuller one gives each solute 12 explicit outer waters, beyond any that are bound to its centre. The other has no outer waters. The continuum has no hydrogen bonds, and hydrates small or highly charged ions too weakly, so without outer waters a reaction that neutralises charge is often too favourable by many powers of ten.", "structures": "The learned potential OrbMol-v2, with a cheap continuum and corrections from DFT, searched the number of bound waters, the donors, the protons' places, the shape and the conformation. The lowest forms were then relaxed in B3LYP-D4 by PySCF, in C-PCM water with SMD's radii, with def2-SVP on H to F, def2-TZVP on heavier atoms (less the main groups' f functions), and diffuse functions on N, chalcogens and halogens. They were ranked by their free energy in ωB97M-V, the main method, less 8 kJ/mol for each bound water, which is our estimate of its gain from outer waters. The lowest was given outer waters, as were any close second and any likely form with one or two more bound waters, which may last only among outer ones. The lowest of those was then taken, by that method and the potential's vibrations, or by DFT's own where those were in doubt. It's used in every method. The model with no outer waters uses the form from which that cluster was begun, which needn't be its own lowest. Except under its clusters, a species is described below as it is with no outer waters.", "outer_waters": "The learned potential searched about 250 arrangements of the outer waters on that form, and B3LYP-D4 relaxed the whole of the likeliest cluster in which the solute keeps its protons and ligands. Its vibrations are from one-sided differences of DFT's forces, less the potential's estimate of their anharmonic error. A solute X has the chemical potential of X(H₂O)₁₂, less that of (H₂O)₁₂ at a twelfth of the liquid's concentration. One minimum so stands for the liquid's many arrangements. Bound waters may come off as it relaxes, which leaves more than 12 outer ones, and those further ones are subtracted at water's own chemical potential. The solute's conformation isn't searched again among the waters, so it may keep an inner hydrogen bond that they would really open. A free ligand, or an ion with only water's ligands, usually has the mean of two or three independent searches. Any CCSD(T) value with outer waters is ωB97M-V's, plus what CCSD(T) changes in the reaction without them, in which each proton is for this counted as H₃O⁺ less H₂O. There is none if a species has another form among the waters.", "free_energies": "All methods share the terms for nuclear motion: a rigid rotor with B3LYP-D4's unscaled harmonic vibrations, from differences of its forces, with Grimme's free-rotor entropy for modes under about 100 cm⁻¹. Small imaginary wavenumbers, which waters' nearly free turns often give, count as real. The terms include the spin's multiplicity and the symmetry number, which for a complex and its clusters is that of its donors on the nearest ideal polyhedron, halved if it's chiral and its ligand isn't. A linear complex has the whole molecule's, if that is larger. Other forms, conformers and orbital degeneracy aren't counted. Solutes are at 1 mol/L, and water is the pure liquid.", "stand_ins": "So it searched again, with a closed-shell element standing in for the centre, for the outer waters of [NbOF₂(OH)(H₂O)₂], and for the outer waters of [NbOF₃(H₂O)₂]. DFT relaxed both results with the real element, and the second was taken if it was clearly lower or a new form.", "energies": "Final energies are single points by PySCF, in the def2-TZVPD basis with density fitting, in SMD's continuum of water at 25 °C, with SMD18's radii for Br and I and at least 2 Å for each metal. Elements past Kr have def2's scalar-relativistic core potentials, and there is no other relativity, no spin–orbit coupling and no counterpoise correction. The second continuum is C-PCM, with 1.2 times the van der Waals radii (1.32 Å for H, and at least 2.4 Å for metals) and no surface tensions. The values in a vacuum are on the same structures. There most ions with two or more negative charges don't bind their last electrons, which only the basis holds in. CCSD(T) is a composite estimate of its basis limit in a vacuum, with ωB97M-V's solvation energy added: Hartree–Fock in quadruple zeta, MP2's correlation extrapolated from triple and quadruple zeta (both by PySCF), and Psi4's DLPNO-CCSD(T) less its local MP2 in triple zeta, with its normal cut-offs, but for a tight one on pairs and looser ones on triples. The bases are jun-cc-pV(n+d)Z for H, B to F and Al to Cl, cc-pwCVnZ for the d block, and aug-cc-pwCVnZ less its highest diffuse shell for the heavier p block, with core potentials from Cu on. The d block's outer cores and the heavier p block's d shells are correlated, and other cores are frozen. On 14 small reactions of ours, the local approximation was 0.014 eV (0.6% of their mean size) from canonical CCSD(T) on average, and at most 0.04 eV (3%), and bound every complex a little too weakly. The local approximation can err more for a metal's oxo ions than for other species. On seven such reactions it was within 0.04 eV of canonical CCSD(T) for four, and off by 1.0, 2.2 and 2.3 powers of ten for the rest, the last being for HMnO₄'s pKa with no outer waters, which it puts at −2.0 against the canonical −4.3 (about 50% off).", "water": "With outer waters, a water molecule's chemical potential is the step from (H₂O)₁₂ to (H₂O)₁₃, by the means of about 16 searches of each. Without them, it's that of one molecule in the continuum, at 55.34 mol/L.", "properties": "Charges, spins and Wiberg's bond orders are of ωB97M-V's orbitals in SMD, in intrinsic atomic orbitals that are built on the free atoms' Hartree–Fock orbitals. The frontier levels are that calculation's too, where the lowest empty one is often a diffuse state, and the dipole is about the centre of mass.", "tests": "Of 464 species that were searched again with twice the starts, 13 came out over 14 kJ/mol lower with outer waters, which is 2.5 powers of ten in a constant, and 13 as much higher. The largest fall was 25 kJ/mol. Of 925 searches of outer waters on ions that had several, 1 ended over 25 kJ/mol above their middle one, or the lower of two. Such a stray is left out, but wouldn't be noticed in a complex with a ligand, which nearly always has only one. In 189 reactions with no outer waters, ωB97M-V/def2-QZVPPD was 2.9 kJ/mol from the main method on average (4.2% of their free energies' mean size). In 189 reactions with no outer waters, ωB97M-V by Psi4 was 0.9 kJ/mol from the main method on average (1.3% of their free energies' mean size).", "runs": "The runs below include those on rival forms, whose warnings needn't apply to the forms that are used."}, "results": [{"model": "with 12 outer waters", "equation": "[NbOF₂(OH)(H₂O)₂] + HF ⇌ [NbOF₃(H₂O)₂] + H₂O", "known_error": "We found too few measured constants of this sort to check it. As a rough guide, this is the check of our binding constants. Against 553 binding constants that were measured, or follow from measured constants, ωB97M-V's values with 12 outer waters were 2.5 powers of ten off on average (50% of their mean size), with a mean error of +1.8.", "scatter": "Independent searches of one solute's outer waters scatter by about 6 kJ/mol, which here is a standard deviation of about 1.5 in the value.", "log₁₀ K of exchange": {"ωB97M-V": 3.1, "PBE0-D3(BJ)": 2.9, "r²SCAN-D4": 2.0, "CCSD(T)": 2.8}, "agreement": "The 4 methods agree in sign, and span 1.1, or 35% of ωB97M-V's value. They share the structures and the model of the water, whose errors aren't in that spread."}, {"model": "with no outer waters", "equation": "[NbOF₂(OH)(H₂O)₂] + HF ⇌ [NbOF₃(H₂O)₂] + H₂O", "known_error": "We found too few measured constants of this sort to check it. As a rough guide, this is the check of our binding constants. Against 553 binding constants that were measured, or follow from measured constants, ωB97M-V's values with no outer waters were 9.3 powers of ten off on average (185% of their mean size), with a mean error of +9.3.", "log₁₀ K of exchange": {"ωB97M-V": 7.0, "PBE0-D3(BJ)": 6.6, "r²SCAN-D4": 7.2, "LC-ωPBE-D3(BJ)": 7.6, "CCSD(T)": 6.7}, "agreement": "The 5 methods agree in sign, and span 1.0, or 14% of ωB97M-V's value. They share the structures and the model of the water, whose errors aren't in that spread.", "in_another_continuum": {"ωB97M-V in C-PCM": 6.6}}], "free_energy's_parts_kJ_per_mol": {"ωB97M-V energy in a vacuum": -48.2, "ωB97M-V SMD solvation": 0.7, "B3LYP-D4 nuclear motion, with spin and symmetry": 7.4, "total with no outer waters": -40.0, "ωB97M-V change to the model with outer waters": 22.1, "total with 12 outer waters": -17.9}, "second_search": {"about": "The species were searched again, with twice the starts and other random numbers, and their outer waters once more. The record's other values are the first search's.", "equation": "[NbOF₂(OH)(H₂O)₂] + HF ⇌ [NbOF₃(H₂O)₂] + H₂O", "ωB97M-V's log₁₀ K of exchange": {"with 12 outer waters": 5.1, "with no outer waters": 6.4}, "ωB97M-V_free_energy_above_the_first_search's_form_with_no_outer_waters_kJ_per_mol": {"[NbOF₂(OH)(H₂O)₂]": -0.9, "HF": 0.0, "[NbOF₃(H₂O)₂]": 2.6}}, "species": [{"species": "[NbOF₂(OH)(H₂O)₂]", "spin": "singlet", "coordination_number": 6, "shape": "distorted octahedral", "opposite_each_other": ["H₂O and O", "H₂O and OH"], "bonds_to_the_centre": [{"donor": "F", "B3LYP-D4_lengths_Å": [1.941, 1.941], "ωB97M-V_bond_orders": [0.64, 0.64]}, {"donor": "O", "B3LYP-D4_lengths_Å": [1.728], "ωB97M-V_bond_orders": [1.84]}, {"donor": "OH", "B3LYP-D4_lengths_Å": [1.921], "ωB97M-V_bond_orders": [0.92]}, {"donor": "H₂O", "B3LYP-D4_lengths_Å": [2.271, 2.425], "ωB97M-V_bond_orders": [0.28, 0.18]}], "ωB97M-V_charges_e": {"Nb": 1.91, "F, on average": -0.57, "H₂O, on average": 0.15, "OH": -0.38, "O": -0.68}, "most_positive_proton": {"on": "O", "ωB97M-V_charge_e": 0.443, "B3LYP-D4_bond_length_Å": 0.972}, "ωB97M-V_levels_eV": {"highest filled": -11.43, "lowest empty": 0.617}, "ωB97M-V_dipole_D": 13.11, "ωB97M-V_SMD_solvation_energy_kJ_per_mol": -145.8, "CCSD_T1_diagnostic": 0.0204, "B3LYP-D4_zero_point_energy_kJ_per_mol": 179.4, "symmetry_number": 1, "searched": {"relaxations by the learned potential": 264, "constitutions ranked by DFT": 16, "forms that DFT began to relax": 6}, "other_forms": [{"form": "[NbOF₂(OH)(H₂O)]", "spin": "singlet", "shape": "trigonal bipyramidal", "donors": {"F": 2, "H₂O": 1, "O": 1, "OH": 1}, "free_energy_above_it_with_no_outer_waters_kJ_per_mol": {"ωB97M-V": 16.8, "PBE0-D3(BJ)": 10.9, "r²SCAN-D4": 18.4, "LC-ωPBE-D3(BJ)": 12.4}}], "forms_compared_with_outer_waters": {"about": "Each is from its own search, and as DFT left it. Their free energies are by ωB97M-V and the learned potential's vibrations, and are unsure by about 10 kJ/mol. ", "forms": [{"form": "[NbOF₂(OH)(H₂O)₂]", "spin": "singlet", "shape": "octahedral", "donors": {"F": 2, "H₂O": 2, "OH": 1, "O": 1}, "free_energy_kJ_per_mol": 0}, {"form": "[NbOF₂(OH)(H₂O)₃]", "spin": "singlet", "shape": "pentagonal bipyramidal", "donors": {"F": 2, "H₂O": 3, "OH": 1, "O": 1}, "free_energy_kJ_per_mol": 30}]}, "its_clusters_with_outer_waters": [{"hydrogen_bonds_given_to_the_outer_waters": 5, "hydrogen_bonds_taken_from_them": 4, "ωB97M-V_charge_on_them_e": 0.24, "B3LYP-D4_bonds_to_the_centre_Å": {"F": [1.964, 1.992], "O": [1.746], "OH": [1.891], "H₂O": [2.226, 2.292]}, "ωB97M-V_chemical_potential_less_that_with_no_outer_waters_kJ_per_mol": -8.6}]}, {"species": "HF", "spin": "singlet", "most_positive_proton": {"on": "F", "ωB97M-V_charge_e": 0.511, "B3LYP-D4_bond_length_Å": 0.936}, "ωB97M-V_most_negative_donor's_charge_e": -0.51, "ωB97M-V_levels_eV": {"highest filled": -14.327, "lowest empty": 2.126}, "ωB97M-V_dipole_D": 2.17, "ωB97M-V_SMD_solvation_energy_kJ_per_mol": -17.9, "CCSD_T1_diagnostic": 0.01, "B3LYP-D4_zero_point_energy_kJ_per_mol": 23.4, "symmetry_number": 1, "searched": {"relaxations by the learned potential": 88, "constitutions ranked by DFT": 1, "forms that DFT began to relax": 1}, "its_clusters_with_outer_waters": [{"hydrogen_bonds_given_to_the_outer_waters": 1, "hydrogen_bonds_taken_from_them": 2, "ωB97M-V_charge_on_them_e": 0.17, "ωB97M-V_chemical_potential_less_that_with_no_outer_waters_kJ_per_mol": -12.1}, {"hydrogen_bonds_given_to_the_outer_waters": 1, "hydrogen_bonds_taken_from_them": 1, "ωB97M-V_charge_on_them_e": 0.16, "ωB97M-V_chemical_potential_less_that_with_no_outer_waters_kJ_per_mol": -9.1}, {"hydrogen_bonds_given_to_the_outer_waters": 1, "hydrogen_bonds_taken_from_them": 2, "ωB97M-V_charge_on_them_e": 0.17, "ωB97M-V_chemical_potential_less_that_with_no_outer_waters_kJ_per_mol": -8.6}]}, {"species": "[NbOF₃(H₂O)₂]", "spin": "singlet", "coordination_number": 6, "shape": "distorted octahedral", "opposite_each_other": ["F and F", "F and H₂O", "H₂O and O"], "bonds_to_the_centre": [{"donor": "F", "B3LYP-D4_lengths_Å": [1.91, 1.926, 1.926], "ωB97M-V_bond_orders": [0.71, 0.67, 0.67]}, {"donor": "O", "B3LYP-D4_lengths_Å": [1.721], "ωB97M-V_bond_orders": [1.86]}, {"donor": "H₂O", "B3LYP-D4_lengths_Å": [2.237, 2.412], "ωB97M-V_bond_orders": [0.3, 0.18]}], "ωB97M-V_charges_e": {"Nb": 1.97, "F, on average": -0.54, "H₂O, on average": 0.16, "O": -0.66}, "most_positive_proton": {"on": "O", "ωB97M-V_charge_e": 0.449, "B3LYP-D4_bond_length_Å": 0.973}, "ωB97M-V_levels_eV": {"highest filled": -11.906, "lowest empty": 0.358}, "ωB97M-V_dipole_D": 12.58, "ωB97M-V_SMD_solvation_energy_kJ_per_mol": -132.2, "CCSD_T1_diagnostic": 0.0203, "B3LYP-D4_zero_point_energy_kJ_per_mol": 149.4, "symmetry_number": 1, "searched": {"relaxations by the learned potential": 352, "constitutions ranked by DFT": 18, "forms that DFT began to relax": 9}, "other_forms": [{"form": "[NbOF₃(H₂O)₃]", "spin": "singlet", "shape": "pentagonal bipyramidal", "donors": {"F": 3, "O": 1, "H₂O": 3}, "free_energy_above_it_with_no_outer_waters_kJ_per_mol": {"ωB97M-V": 25.7, "PBE0-D3(BJ)": 31.1, "r²SCAN-D4": 22.3, "LC-ωPBE-D3(BJ)": 33.1}}, {"form": "[NbOF₃(H₂O)]", "spin": "singlet", "shape": "square pyramidal", "donors": {"F": 3, "O": 1, "H₂O": 1}, "free_energy_above_it_with_no_outer_waters_kJ_per_mol": {"ωB97M-V": 19.1, "PBE0-D3(BJ)": 13.7, "r²SCAN-D4": 20.2, "LC-ωPBE-D3(BJ)": 14.9}}], "B3LYP-D4_harmonic_wavenumbers_cm⁻¹": "63i 39 105 110 121 158 167 190 204 236 245 257 293 323 376 506 566 578 601 625 956 1570 1577 3729 3756 3802 3832", "B3LYP-D4_atoms_Å": "Nb 0.000 0.000 0.000; F -0.623 1.807 -0.240; F 1.417 -1.305 0.017; F -1.000 -0.783 -1.427; O 1.394 0.772 -1.811; O 1.532 1.097 1.205; O -0.924 -0.490 1.366; H 2.296 0.423 -1.902; H 1.464 1.725 -1.983; H 1.585 2.066 1.131; H 2.449 0.770 1.211", "forms_compared_with_outer_waters": {"about": "Each is from its own search, and as DFT left it. Their free energies are by ωB97M-V and the learned potential's vibrations, and are unsure by about 10 kJ/mol. ", "forms": [{"form": "[NbOF₃(H₂O)₂]", "spin": "singlet", "shape": "octahedral", "donors": {"F": 3, "H₂O": 2, "O": 1}, "free_energy_kJ_per_mol": 0}, {"form": "[NbOF₃(H₂O)₃]", "spin": "singlet", "shape": "pentagonal bipyramidal", "donors": {"F": 3, "H₂O": 3, "O": 1}, "free_energy_kJ_per_mol": 23}]}, "its_clusters_with_outer_waters": [{"hydrogen_bonds_given_to_the_outer_waters": 4, "hydrogen_bonds_taken_from_them": 3, "ωB97M-V_charge_on_them_e": 0.25, "B3LYP-D4_bonds_to_the_centre_Å": {"F": [1.921, 1.928, 1.947], "O": [1.737], "H₂O": [2.115, 2.385]}, "ωB97M-V_chemical_potential_less_that_with_no_outer_waters_kJ_per_mol": -5.4}], "the_first_cluster's_B3LYP-D4_atoms_Å": "Nb 0.000 0.000 0.000; F -0.650 1.807 -0.164; F 1.040 -1.592 -0.418; F -1.598 -0.740 -0.768; O 0.595 0.397 -2.275; O 1.881 0.940 0.226; O -0.244 -0.300 1.693; H 1.454 -0.044 -2.505; H 0.753 1.366 -2.450; H 2.034 1.912 0.007; H 2.755 0.485 -0.013; O 4.258 -1.795 1.621; H 3.829 -2.516 1.099; H 3.533 -1.421 2.169; O 3.754 -3.430 -2.605; H 3.520 -2.482 -2.745; H 4.713 -3.473 -2.738; O 3.715 1.777 2.895; H 4.232 1.623 2.089; H 3.152 0.972 2.985; O 2.547 3.414 -0.299; H 3.513 3.228 -0.346; H 2.402 3.795 0.605; O 1.054 3.028 -2.610; H 1.594 3.270 -1.824; H 1.601 3.257 -3.377; O 2.208 -0.542 3.118; H 2.035 -0.861 4.016; H 1.329 -0.485 2.684; O 4.193 -0.028 -0.401; H 4.721 0.791 -0.273; H 4.370 -0.649 0.357; O 5.220 2.555 -0.258; H 5.811 2.805 -0.986; H 5.673 2.861 0.545; O 3.045 -0.740 -2.774; H 3.539 -0.456 -1.966; H 3.487 -0.299 -3.516; O 2.206 4.001 2.328; H 2.644 4.770 2.722; H 2.750 3.220 2.604; O 2.890 -3.611 0.033; H 2.137 -2.997 -0.058; H 3.277 -3.622 -0.875; O -1.315 -0.459 -4.135; H -0.635 -0.157 -3.492; H -0.933 -0.263 -5.003"}], "run_times": ["a search by a learned potential (OrbMol-v2, with a cheap continuum), with single points by B3LYP-D4 in C-PCM water in PySCF, 5 runs (2 to 15 atoms): 18 to 128 s each on 8 vCPUs (AMD EPYC).", "relaxation of the likeliest forms by B3LYP-D4 in C-PCM water, in PySCF, 6 runs (9 to 15 atoms): 91 to 395 s each on 8 vCPUs (AMD EPYC, Intel Xeon).", "a search by a learned potential (OrbMol-v2, with a cheap continuum), with single points and forces by B3LYP-D4 in C-PCM water in PySCF, 2 runs (14 to 15 atoms): 162 to 180 s each on 8 vCPUs (AMD EPYC).", "relaxation of the likeliest forms by B3LYP-D4 in C-PCM water, in PySCF, 3 runs (2 to 3 atoms): 16 to 19 s each on 4 vCPUs (AMD EPYC).", "vibrations by B3LYP-D4 in C-PCM water, in PySCF, 13 runs (2 to 12 atoms): 5 to 358 s each on 4 vCPUs (AMD EPYC, Intel Xeon).", "def2-TZVPD single points in PySCF, in four functionals in SMD water, and in ωB97M-V also in C-PCM and a vacuum, 21 runs (2 to 14 atoms): 9 to 298 s each on 4 vCPUs (AMD EPYC, Intel Xeon).", "a search for forms with more bound waters by a learned potential (OrbMol-v2, with a cheap continuum), with single points by B3LYP-D4 in C-PCM water in PySCF, 3 runs (14 to 15 atoms): 37 to 42 s each on 8 vCPUs (AMD EPYC, Intel Xeon).", "a search of outer waters by a learned potential (OrbMol-v2, with a cheap continuum), 11 runs (38 to 51 atoms): 374 to 917 s each on 32 vCPUs (AMD EPYC, Intel Xeon).", "relaxation with outer waters by B3LYP-D4 in C-PCM water, in PySCF, 18 runs (38 to 51 atoms): 313 to 1,171 s each on 16 vCPUs (AMD EPYC, Intel Xeon).", "a search of outer waters by a learned potential (OrbMol-v2, with a cheap continuum), with a closed-shell stand-in for the centre, 7 runs (47 to 51 atoms): 637 to 1,429 s each on 32 vCPUs (AMD EPYC, Intel Xeon).", "def2-TZVPD single points in PySCF, in three functionals in SMD water, 7 runs (47 to 51 atoms): 856 to 1,102 s each on 16 vCPUs (AMD EPYC, Intel Xeon).", "vibrations with outer waters by B3LYP-D4 in C-PCM water, in PySCF, 12 runs (38 to 48 atoms): 759 to 1,573 s each on 32 vCPUs (AMD EPYC).", "def2-TZVPD single points in PySCF, in three functionals in SMD water, 4 runs (38 atoms): 488 to 857 s each on 8 vCPUs (AMD EPYC, Intel Xeon).", "vibrations by B3LYP-D4 in C-PCM water, in PySCF, 2 runs (14 atoms): 174 to 188 s each on 16 vCPUs (AMD EPYC, Intel Xeon).", "a search by a learned potential (OrbMol-v2, with a cheap continuum), with single points by B3LYP-D4 in C-PCM water in PySCF, 2 runs (14 to 15 atoms): 117 to 132 s each on 16 vCPUs (AMD EPYC).", "a search by a learned potential (OrbMol-v2, with a cheap continuum), with single points and forces by B3LYP-D4 in C-PCM water in PySCF, 2 runs (14 to 15 atoms): 117 to 162 s each on 16 vCPUs (AMD EPYC, Intel Xeon)."]}